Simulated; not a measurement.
{"material": "amorphous Si₀.₉Al₀.₁O₁.₉₅ on 4H-SiC", "family": "amorphous insulators on GaN and silicon carbide", "design": {"channel": "4H-SiC", "host": "Si", "guest": "Al", "share": 0.1, "nitrogen": 0}, "what": "one periodic stack of amorphous Si₀.₉Al₀.₁O₁.₉₅ and 4H-SiC(0001), with two interfaces", "formula": "Al4C120H24O84Si153", "method": "Quenched from the melt with the learned potential PET-MAD, and partly relaxed in r²SCAN with the channel's inner planes held. The barriers use this stack's line-up, HSE06 edges for the channel, and dielectric-dependent PBE0 edges for the vibrating glass. The channel is two mirrored halves, whose backs are capped with hydrogen and face each other across a gap.", "check_against_measurements": {"summary": "Barriers for holes were compared with 18 photoemission values from three groups, mostly of simple oxides on GaN. A change of insulator within one group's values was 0.63 eV off, against 1.03 eV for predicting no change, but among the metal oxides alone it was hardly better than predicting no change. Barriers for electrons failed the same check (1.6 eV off, no better than no change), and oxynitrides, the interface's own dipole and the other properties are unchecked.", "properties": {"barrier for holes": {"bar": "missed, with an error in a change of 0.63 eV, where 0.5 was allowed and predicting no change gives 1.03", "least_change_taken_as_resolved": "0.65 eV"}}, "failed": {"barrier for electrons": "an error in a change of 1.63 eV, against a bar of 0.50 and 1.60 for predicting no change"}}, "known_limit": "Against 12 measured cases on GaN and SiC, ten of this method's conduction edges were within about 0.8 eV, as often high as low. MgO's was about 3 eV too low, and that of an oxide of Al and Ti 1.5 eV too high. So a change in the barrier for electrons between insulators was no better than predicting none.", "caveats": ["By our own rule, a cell is partly crystallised if its cations' strongest Bragg peak is over half a perfect crystal's. Glassy ones have 0.15 to 0.4 of it, and some lie between.", "The hybrid's gaps of these glasses can miss those of real films by about 2 eV either way. Silica's is 9.9 eV against a measured 8.9 (Afanas'ev and Stesmans, 2000), and MgO's barriers on GaN are 2.3 eV for holes and 0.1 for electrons, against a measured 1.2 and 2.8 (Supardan and colleagues, 2019)."], "against_photoemission": "This very pair wasn't compared. In the check's SiO₂ on 4H-SiC, the insulator's conduction edge over the channel's valence edge is 0.13 eV above one group's measured value, and the barrier for holes is 0.88 eV above one group's measured value. This design may miss by another amount.", "quench_ps": 13.8, "partly_crystallised": false, "strongest_bragg_peak_of_the_cations": 0.207, "barriers_ev": {"electrons": 3.166, "holes": 3.016}, "r2scan_gap_at_one_k_point_ev": 1.914, "largest_force_left_ev_angstrom": 0.043, "structure_from_learned_potential": {"lattice_angstrom": [[9.228, 5.328, 0.0], [-9.228, 5.328, 0.0], [0.0, 0.0, 46.904]], "sites_fractional": [["Si", 0.9931, 0.5023, 0.5848], ["Si", 0.1716, 0.8404, 0.5847], ["Si", 0.0008, 0.0057, 0.585], ["Si", 0.1641, 0.3401, 0.5839], ["Si", 0.3291, 0.669, 0.5843], ["Si", 0.3261, 0.1714, 0.5846], ["Si", 0.5024, 0.5109, 0.5861], ["Si", 0.6684, 0.835, 0.5839], ["Si", 0.5029, 0.0015, 0.5828], ["Si", 0.6546, 0.3255, 0.5841], ["Si", 0.8324, 0.6663, 0.5825], ["Si", 0.8313, 0.1659, 0.5849], ["C", 0.1622, 0.6685, 0.5714], ["C", 0.3357, 0.0069, 0.5711], ["C", 0.1629, 0.1715, 0.5704], ["C", 0.3337, 0.5043, 0.5714], ["C", 0.4989, 0.8329, 0.5709], ["C", 0.4948, 0.3384, 0.5721], ["C", 0.6674, 0.6693, 0.5703], ["C", 0.8335, 0.0019, 0.5712], ["C", 0.6675, 0.1677, 0.57], ["C", 0.8259, 0.4953, 0.5707], ["C", 0.0019, 0.8376, 0.5717], ["C", 0.9959, 0.3365, 0.5716], ["Si", 0.1656, 0.6668, 0.5308], ["Si", 0.3336, 0.0014, 0.5307], ["Si", 0.166, 0.1675, 0.5304], ["Si", 0.3338, 0.5007, 0.5309], ["Si", 0.4997, 0.8329, 0.5305], ["Si", 0.4989, 0.3347, 0.5311], ["Si", 0.6664, 0.6667, 0.5304], ["Si", 0.8335, 0.0003, 0.5307], ["Si", 0.6673, 0.1671, 0.5302], ["Si", 0.8318, 0.4984, 0.5305], ["Si", 0.0006, 0.8345, 0.5309], ["Si", 0.9989, 0.3338, 0.5309], ["C", 0.1667, 0.5, 0.5173], ["C", 0.3333, 0.8333, 0.5173], ["C", 0.1667, 1.0, 0.5173], ["C", 0.3333, 0.3333, 0.5173], ["C", 0.5, 0.6667, 0.5173], ["C", 0.5, 0.1667, 0.5173], ["C", 0.6667, 0.5, 0.5173], ["C", 0.8333, 0.8333, 0.5173], ["C", 0.6667, 1.0, 0.5173], ["C", 0.8333, 0.3333, 0.5173], ["C", 0.0, 0.6667, 0.5173], ["C", 0.0, 0.1667, 0.5173], ["Si", 0.1667, 0.5, 0.4769], ["Si", 0.3333, 0.8333, 0.4769], ["Si", 0.1667, 1.0, 0.4769], ["Si", 0.3333, 0.3333, 0.4769], ["Si", 0.5, 0.6667, 0.4769], ["Si", 0.5, 0.1667, 0.4769], ["Si", 0.6667, 0.5, 0.4769], ["Si", 0.8333, 0.8333, 0.4769], ["Si", 0.6667, 1.0, 0.4769], ["Si", 0.8333, 0.3333, 0.4769], ["Si", 0.0, 0.6667, 0.4769], ["Si", 0.0, 0.1667, 0.4769], ["C", 0.1667, 0.6667, 0.4634], ["C", 0.3333, 0.0, 0.4634], ["C", 0.1667, 0.1667, 0.4634], ["C", 0.3333, 0.5, 0.4634], ["C", 0.5, 0.8333, 0.4634], ["C", 0.5, 0.3333, 0.4634], ["C", 0.6667, 0.6667, 0.4634], ["C", 0.8333, 0.0, 0.4634], ["C", 0.6667, 0.1667, 0.4634], ["C", 0.8333, 0.5, 0.4634], ["C", 0.0, 0.8333, 0.4634], ["C", 0.0, 0.3333, 0.4634], ["Si", 0.1667, 0.6667, 0.4232], ["Si", 0.3333, 0.0, 0.4232], ["Si", 0.1667, 0.1667, 0.4232], ["Si", 0.3333, 0.5, 0.4232], ["Si", 0.5, 0.8333, 0.4232], ["Si", 0.5, 0.3333, 0.4232], ["Si", 0.6667, 0.6667, 0.4232], ["Si", 0.8333, 0.0, 0.4232], ["Si", 0.6667, 0.1667, 0.4232], ["Si", 0.8333, 0.5, 0.4232], ["Si", 0.0, 0.8333, 0.4232], ["Si", 0.0, 0.3333, 0.4232], ["C", 1.0, 0.5, 0.4099], ["C", 0.1667, 0.8333, 0.4099], ["C", 0.0, 0.0, 0.4099], ["C", 0.1667, 0.3333, 0.4099], ["C", 0.3333, 0.6667, 0.4099], ["C", 0.3333, 0.1667, 0.4099], ["C", 0.5, 0.5, 0.4099], ["C", 0.6667, 0.8333, 0.4099], ["C", 0.5, 1.0, 0.4099], ["C", 0.6667, 0.3333, 0.4099], ["C", 0.8333, 0.6667, 0.4099], ["C", 0.8333, 0.1667, 0.4099], ["Si", 1.0, 0.5, 0.3695], ["Si", 0.1667, 0.8333, 0.3695], ["Si", 0.0, 0.0, 0.3695], ["Si", 0.1667, 0.3333, 0.3695], ["Si", 0.3333, 0.6667, 0.3695], ["Si", 0.3333, 0.1667, 0.3695], ["Si", 0.5, 0.5, 0.3695], ["Si", 0.6667, 0.8333, 0.3695], ["Si", 0.5, 1.0, 0.3695], ["Si", 0.6667, 0.3333, 0.3695], ["Si", 0.8333, 0.6667, 0.3695], ["Si", 0.8333, 0.1667, 0.3695], ["C", 0.1667, 0.6667, 0.3561], ["C", 0.3333, 0.0, 0.3561], ["C", 0.1667, 0.1667, 0.3561], ["C", 0.3333, 0.5, 0.3561], ["C", 0.5, 0.8333, 0.3561], ["C", 0.5, 0.3333, 0.3561], ["C", 0.6667, 0.6667, 0.3561], ["C", 0.8333, 0.0, 0.3561], ["C", 0.6667, 0.1667, 0.3561], ["C", 0.8333, 0.5, 0.3561], ["C", 0.0, 0.8333, 0.3561], ["C", 0.0, 0.3333, 0.3561], ["H", 0.1667, 0.6667, 0.3333], ["H", 0.3333, 0.0, 0.3333], ["H", 0.1667, 0.1667, 0.3333], ["H", 0.3333, 0.5, 0.3333], ["H", 0.5, 0.8333, 0.3333], ["H", 0.5, 0.3333, 0.3333], ["H", 0.6667, 0.6667, 0.3333], ["H", 0.8333, 0.0, 0.3333], ["H", 0.6667, 0.1667, 0.3333], ["H", 0.8333, 0.5, 0.3333], ["H", 0.0, 0.8333, 0.3333], ["H", 0.0, 0.3333, 0.3333], ["Si", 0.0018, 0.508, 0.9997], ["Si", 0.1718, 0.8334, 0.9981], ["Si", 0.004, 0.0021, 0.0008], ["Si", 0.1723, 0.3405, 0.0022], ["Si", 0.3336, 0.6663, 0.0007], ["Si", 0.3345, 0.1687, 0.0075], ["Si", 0.511, 0.504, 0.9988], ["Si", 0.6668, 0.8397, 0.9969], ["Si", 0.5031, 0.0004, 0.002], ["Si", 0.6659, 0.3256, 0.9991], ["Si", 0.8329, 0.6749, 0.9993], ["Si", 0.8456, 0.1736, 0.9982], ["C", 0.1682, 0.6694, 0.0141], ["C", 0.3348, 0.0015, 0.0138], ["C", 0.1683, 0.1694, 0.0151], ["C", 0.3424, 0.5033, 0.0131], ["C", 0.502, 0.8344, 0.0136], ["C", 0.5034, 0.3345, 0.0133], ["C", 0.6679, 0.674, 0.0129], ["C", 0.8356, 0.0017, 0.0121], ["C", 0.673, 0.166, 0.0134], ["C", 0.8292, 0.5013, 0.0118], ["C", 0.0048, 0.8347, 0.0122], ["C", 0.0045, 0.3411, 0.0136], ["Si", 0.1664, 0.6669, 0.0537], ["Si", 0.333, 0.9993, 0.0546], ["Si", 0.1664, 0.1669, 0.0551], ["Si", 0.3355, 0.5013, 0.0536], ["Si", 0.5013, 0.8334, 0.0536], ["Si", 0.5012, 0.3344, 0.0544], ["Si", 0.6666, 0.6688, 0.0532], ["Si", 0.8326, 0.9997, 0.053], ["Si", 0.6688, 0.1667, 0.0536], ["Si", 0.8325, 0.5002, 0.0529], ["Si", 0.0005, 0.8327, 0.0532], ["Si", 0.0002, 0.335, 0.0536], ["C", 0.1667, 0.5, 0.067], ["C", 0.3333, 0.8333, 0.067], ["C", 0.1667, 1.0, 0.067], ["C", 0.3333, 0.3333, 0.067], ["C", 0.5, 0.6667, 0.067], ["C", 0.5, 0.1667, 0.067], ["C", 0.6667, 0.5, 0.067], ["C", 0.8333, 0.8333, 0.067], ["C", 0.6667, 1.0, 0.067], ["C", 0.8333, 0.3333, 0.067], ["C", 0.0, 0.6667, 0.067], ["C", 0.0, 0.1667, 0.067], ["Si", 0.1667, 0.5, 0.1074], ["Si", 0.3333, 0.8333, 0.1074], ["Si", 0.1667, 1.0, 0.1074], ["Si", 0.3333, 0.3333, 0.1074], ["Si", 0.5, 0.6667, 0.1074], ["Si", 0.5, 0.1667, 0.1074], ["Si", 0.6667, 0.5, 0.1074], ["Si", 0.8333, 0.8333, 0.1074], ["Si", 0.6667, 1.0, 0.1074], ["Si", 0.8333, 0.3333, 0.1074], ["Si", 0.0, 0.6667, 0.1074], ["Si", 0.0, 0.1667, 0.1074], ["C", 0.1667, 0.6667, 0.1208], ["C", 0.3333, 0.0, 0.1208], ["C", 0.1667, 0.1667, 0.1208], ["C", 0.3333, 0.5, 0.1208], ["C", 0.5, 0.8333, 0.1208], ["C", 0.5, 0.3333, 0.1208], ["C", 0.6667, 0.6667, 0.1208], ["C", 0.8333, 0.0, 0.1208], ["C", 0.6667, 0.1667, 0.1208], ["C", 0.8333, 0.5, 0.1208], ["C", 0.0, 0.8333, 0.1208], ["C", 0.0, 0.3333, 0.1208], ["Si", 0.1667, 0.6667, 0.1611], ["Si", 0.3333, 0.0, 0.1611], ["Si", 0.1667, 0.1667, 0.1611], ["Si", 0.3333, 0.5, 0.1611], ["Si", 0.5, 0.8333, 0.1611], ["Si", 0.5, 0.3333, 0.1611], ["Si", 0.6667, 0.6667, 0.1611], ["Si", 0.8333, 0.0, 0.1611], ["Si", 0.6667, 0.1667, 0.1611], ["Si", 0.8333, 0.5, 0.1611], ["Si", 0.0, 0.8333, 0.1611], ["Si", 0.0, 0.3333, 0.1611], ["C", 1.0, 0.5, 0.1743], ["C", 0.1667, 0.8333, 0.1743], ["C", 0.0, 0.0, 0.1743], ["C", 0.1667, 0.3333, 0.1743], ["C", 0.3333, 0.6667, 0.1743], ["C", 0.3333, 0.1667, 0.1743], ["C", 0.5, 0.5, 0.1743], ["C", 0.6667, 0.8333, 0.1743], ["C", 0.5, 1.0, 0.1743], ["C", 0.6667, 0.3333, 0.1743], ["C", 0.8333, 0.6667, 0.1743], ["C", 0.8333, 0.1667, 0.1743], ["Si", 1.0, 0.5, 0.2147], ["Si", 0.1667, 0.8333, 0.2147], ["Si", 0.0, 0.0, 0.2147], ["Si", 0.1667, 0.3333, 0.2147], ["Si", 0.3333, 0.6667, 0.2147], ["Si", 0.3333, 0.1667, 0.2147], ["Si", 0.5, 0.5, 0.2147], ["Si", 0.6667, 0.8333, 0.2147], ["Si", 0.5, 1.0, 0.2147], ["Si", 0.6667, 0.3333, 0.2147], ["Si", 0.8333, 0.6667, 0.2147], ["Si", 0.8333, 0.1667, 0.2147], ["C", 0.1667, 0.6667, 0.2282], ["C", 0.3333, 0.0, 0.2282], ["C", 0.1667, 0.1667, 0.2282], ["C", 0.3333, 0.5, 0.2282], ["C", 0.5, 0.8333, 0.2282], ["C", 0.5, 0.3333, 0.2282], ["C", 0.6667, 0.6667, 0.2282], ["C", 0.8333, 0.0, 0.2282], ["C", 0.6667, 0.1667, 0.2282], ["C", 0.8333, 0.5, 0.2282], ["C", 0.0, 0.8333, 0.2282], ["C", 0.0, 0.3333, 0.2282], ["H", 0.1667, 0.6667, 0.251], ["H", 0.3333, 0.0, 0.251], ["H", 0.1667, 0.1667, 0.251], ["H", 0.3333, 0.5, 0.251], ["H", 0.5, 0.8333, 0.251], ["H", 0.5, 0.3333, 0.251], ["H", 0.6667, 0.6667, 0.251], ["H", 0.8333, 0.0, 0.251], ["H", 0.6667, 0.1667, 0.251], ["H", 0.8333, 0.5, 0.251], ["H", 0.0, 0.8333, 0.251], ["H", 0.0, 0.3333, 0.251], ["O", 0.1936, 0.8557, 0.6191], ["Si", 0.6011, 0.6945, 0.6411], ["O", 0.2011, 0.0816, 0.8955], ["O", 0.8703, 0.1695, 0.8906], ["O", 0.8347, 0.1692, 0.7248], ["O", 0.5967, 0.7053, 0.8054], ["O", 0.6411, 0.1276, 0.8136], ["O", 0.617, 0.2876, 0.6182], ["O", 0.41, 0.0674, 0.6566], ["O", 0.4615, 0.8298, 0.9219], ["O", 0.5785, 0.9376, 0.7144], ["O", 0.6227, 0.6027, 0.9146], ["O", 0.4384, 0.8943, 0.7641], ["Si", 0.129, 0.1812, 0.9504], ["O", 0.1899, 0.2687, 0.8606], ["Si", 0.8133, 0.013, 0.8775], ["O", 0.9537, 0.0049, 0.8651], ["O", 0.6768, 0.8279, 0.6185], ["Si", 0.1942, 0.3028, 0.7602], ["O", 0.1675, 0.2269, 0.6619], ["O", 0.9018, 0.3566, 0.9231], ["Si", 0.9416, 0.5133, 0.9332], ["O", 0.764, 0.4097, 0.819], ["O", 0.5225, 0.0075, 0.6173], ["Si", 0.1583, 0.101, 0.6412], ["Si", 0.2805, 0.8522, 0.7774], ["Si", 0.8042, 0.6309, 0.6786], ["O", 0.4961, 0.4152, 0.8212], ["O", 0.7122, 0.6976, 0.6643], ["O", 0.8199, 0.6979, 0.9648], ["O", 0.7903, 0.7454, 0.7634], ["Si", 0.7634, 0.4148, 0.8537], ["Si", 0.2698, 0.9107, 0.8436], ["O", 0.2317, 0.5131, 0.6656], ["Al", 0.4792, 0.566, 0.827], ["O", 0.6854, 0.1861, 0.6611], ["O", 0.2949, 0.5139, 0.8277], ["Si", 0.7526, 0.0127, 0.7086], ["O", 0.2478, 0.9737, 0.7654], ["Si", 0.257, 0.9153, 0.6513], ["O", 0.284, 0.1906, 0.945], ["Si", 0.6201, 0.6735, 0.7726], ["O", 0.874, 0.1895, 0.9645], ["Si", 0.091, 0.6051, 0.8779], ["O", 0.6861, 0.9927, 0.8553], ["O", 0.8037, 0.9038, 0.7197], ["Si", 0.9185, 0.2897, 0.7495], ["Si", 0.5534, 0.4908, 0.8876], ["O", 0.5431, 0.2643, 0.7825], ["Si", 0.8224, 0.1668, 0.6541], ["O", 0.5422, 0.4996, 0.7675], ["Si", 0.8856, 0.1997, 0.9259], ["O", 0.3294, 0.6694, 0.9667], ["O", 0.6609, 0.85, 0.9613], ["Si", 0.5575, 0.1433, 0.6387], ["O", 0.314, 0.6953, 0.7239], ["O", 0.3179, 0.6709, 0.6186], ["O", 0.1917, 0.0119, 0.8442], ["O", 0.2914, 0.2797, 0.7842], ["Al", 0.3411, 0.8178, 0.9488], ["O", 0.0013, 0.5323, 0.9656], ["O", 0.695, 0.0775, 0.9294], ["O", 0.0171, 0.0252, 0.6199], ["Si", 0.8921, 0.5733, 0.6391], ["Si", 0.3265, 0.6759, 0.6532], ["O", 0.8019, 0.296, 0.7708], ["Si", 0.1895, 0.5751, 0.7455], ["O", 0.931, 0.5095, 0.8641], ["O", 0.5506, 0.4993, 0.9649], ["O", 0.7967, 0.0346, 0.6748], ["O", 0.4443, 0.3339, 0.9004], ["O", 0.0233, 0.2464, 0.7677], ["Si", 0.6896, 0.2759, 0.7958], ["O", 0.6795, 0.4941, 0.868], ["O", 0.069, 0.6297, 0.9121], ["Si", 0.4673, 0.361, 0.7888], ["O", 0.6807, 0.246, 0.8642], ["Si", 0.1348, 0.3544, 0.6523], ["O", 0.2993, 0.1685, 0.6192], ["O", 0.1732, 0.68, 0.769], ["O", 0.1816, 0.7653, 0.8637], ["O", 0.7958, 0.6462, 0.7122], ["Si", 0.4714, 0.8176, 0.7374], ["Al", 0.58, 0.1402, 0.9431], ["O", 0.6428, 0.29, 0.9654], ["O", 0.4448, 0.1045, 0.9194], ["O", 0.1578, 0.3556, 0.6181], ["O", 0.4378, 0.0026, 0.8544], ["Si", 0.8541, 0.7939, 0.7314], ["O", 0.7554, 0.4763, 0.6614], ["Si", 0.6107, 0.0899, 0.8472], ["O", 0.7886, 0.5115, 0.9302], ["O", 0.828, 0.152, 0.6195], ["O", 0.0303, 0.0278, 0.9669], ["O", 0.1921, 0.1973, 0.7349], ["O", 0.2608, 0.476, 0.7551], ["Si", 0.1316, 0.0933, 0.8653], ["O", 0.1776, 0.3294, 0.9682], ["O", 0.9768, 0.5101, 0.6204], ["O", 0.1532, 0.9777, 0.6622], ["Si", 0.6299, 0.896, 0.9288], ["O", 0.1998, 0.8391, 0.9641], ["O", 0.8335, 0.6508, 0.6168], ["Si", 0.2571, 0.4435, 0.8587], ["O", 0.2738, 0.8584, 0.8117], ["O", 0.4861, 0.9892, 0.9672], ["Al", 0.1666, 0.0287, 0.7418], ["O", 0.97, 0.6969, 0.6643], ["O", 0.4472, 0.5323, 0.868], ["Si", 0.3463, 0.1751, 0.9139], ["O", 0.4921, 0.7238, 0.6604], ["O", 0.1749, 0.51, 0.877], ["O", 0.034, 0.1853, 0.925], ["O", 0.0251, 0.452, 0.7357], ["O", 0.517, 0.5453, 0.621], ["O", 0.2755, 0.7861, 0.6652], ["O", 0.9731, 0.3081, 0.6623], ["Si", 0.6935, 0.5782, 0.9435], ["O", 0.7329, 0.8918, 0.9036], ["O", 0.5513, 0.7364, 0.7502], ["O", 0.0253, 0.8765, 0.729]]}, "structure_after_r2scan": {"lattice_angstrom": [[9.228, 5.328, 0.0], [-9.228, 5.328, 0.0], [0.0, 0.0, 46.904]], "sites_fractional": [["Si", 0.993, 0.4995, 0.5846], ["Si", 0.1711, 0.8374, 0.5845], ["Si", 0.0004, 0.0029, 0.5848], ["Si", 0.1635, 0.3371, 0.5838], ["Si", 0.3287, 0.6663, 0.5842], ["Si", 0.3257, 0.1683, 0.5844], ["Si", 0.5018, 0.5076, 0.5857], ["Si", 0.6678, 0.8319, 0.5839], ["Si", 0.5023, 0.9988, 0.5827], ["Si", 0.6542, 0.3225, 0.584], ["Si", 0.8322, 0.6636, 0.5826], ["Si", 0.8308, 0.1628, 0.5849], ["C", 0.1621, 0.6662, 0.5713], ["C", 0.3352, 0.0042, 0.571], ["C", 0.1628, 0.1693, 0.5703], ["C", 0.3329, 0.5017, 0.5714], ["C", 0.4985, 0.8304, 0.5709], ["C", 0.4946, 0.3357, 0.5721], ["C", 0.6674, 0.6669, 0.5702], ["C", 0.833, 0.9992, 0.5712], ["C", 0.6673, 0.1653, 0.57], ["C", 0.8255, 0.4928, 0.5706], ["C", 0.0014, 0.835, 0.5717], ["C", 0.9955, 0.3337, 0.5716], ["Si", 0.1655, 0.6663, 0.5308], ["Si", 0.3336, 0.001, 0.5307], ["Si", 0.1659, 0.1672, 0.5305], ["Si", 0.3337, 0.5002, 0.5309], ["Si", 0.4997, 0.8324, 0.5306], ["Si", 0.4988, 0.3342, 0.5311], ["Si", 0.6664, 0.6664, 0.5304], ["Si", 0.8335, 0.9998, 0.5308], ["Si", 0.6675, 0.1668, 0.5303], ["Si", 0.8315, 0.4977, 0.5306], ["Si", 0.0006, 0.8341, 0.531], ["Si", 0.9986, 0.3333, 0.5309], ["C", 0.1667, 0.5, 0.5173], ["C", 0.3333, 0.8333, 0.5173], ["C", 0.1667, 1.0, 0.5173], ["C", 0.3333, 0.3333, 0.5173], ["C", 0.5, 0.6667, 0.5173], ["C", 0.5, 0.1667, 0.5173], ["C", 0.6667, 0.5, 0.5173], ["C", 0.8333, 0.8333, 0.5173], ["C", 0.6667, 1.0, 0.5173], ["C", 0.8333, 0.3333, 0.5173], ["C", 0.0, 0.6667, 0.5173], ["C", 0.0, 0.1667, 0.5173], ["Si", 0.1667, 0.5, 0.4769], ["Si", 0.3333, 0.8333, 0.4769], ["Si", 0.1667, 1.0, 0.4769], ["Si", 0.3333, 0.3333, 0.4769], ["Si", 0.5, 0.6667, 0.4769], ["Si", 0.5, 0.1667, 0.4769], ["Si", 0.6667, 0.5, 0.4769], ["Si", 0.8333, 0.8333, 0.4769], ["Si", 0.6667, 1.0, 0.4769], ["Si", 0.8333, 0.3333, 0.4769], ["Si", 0.0, 0.6667, 0.4769], ["Si", 0.0, 0.1667, 0.4769], ["C", 0.1667, 0.6667, 0.4634], ["C", 0.3333, 0.0, 0.4634], ["C", 0.1667, 0.1667, 0.4634], ["C", 0.3333, 0.5, 0.4634], ["C", 0.5, 0.8333, 0.4634], ["C", 0.5, 0.3333, 0.4634], ["C", 0.6667, 0.6667, 0.4634], ["C", 0.8333, 0.0, 0.4634], ["C", 0.6667, 0.1667, 0.4634], ["C", 0.8333, 0.5, 0.4634], ["C", 0.0, 0.8333, 0.4634], ["C", 0.0, 0.3333, 0.4634], ["Si", 0.1667, 0.6667, 0.4232], ["Si", 0.3333, 0.0, 0.4232], ["Si", 0.1667, 0.1667, 0.4232], ["Si", 0.3333, 0.5, 0.4232], ["Si", 0.5, 0.8333, 0.4232], ["Si", 0.5, 0.3333, 0.4232], ["Si", 0.6667, 0.6667, 0.4232], ["Si", 0.8333, 0.0, 0.4232], ["Si", 0.6667, 0.1667, 0.4232], ["Si", 0.8333, 0.5, 0.4232], ["Si", 0.0, 0.8333, 0.4232], ["Si", 0.0, 0.3333, 0.4232], ["C", 1.0, 0.5, 0.4099], ["C", 0.1667, 0.8333, 0.4099], ["C", 0.0, 0.0, 0.4099], ["C", 0.1667, 0.3333, 0.4099], ["C", 0.3333, 0.6667, 0.4099], ["C", 0.3333, 0.1667, 0.4099], ["C", 0.5, 0.5, 0.4099], ["C", 0.6667, 0.8333, 0.4099], ["C", 0.5, 1.0, 0.4099], ["C", 0.6667, 0.3333, 0.4099], ["C", 0.8333, 0.6667, 0.4099], ["C", 0.8333, 0.1667, 0.4099], ["Si", 1.0, 0.5, 0.3695], ["Si", 0.1667, 0.8333, 0.3695], ["Si", 0.0, 0.0, 0.3695], ["Si", 0.1667, 0.3333, 0.3695], ["Si", 0.3333, 0.6667, 0.3695], ["Si", 0.3333, 0.1667, 0.3695], ["Si", 0.5, 0.5, 0.3695], ["Si", 0.6667, 0.8333, 0.3695], ["Si", 0.5, 1.0, 0.3695], ["Si", 0.6667, 0.3333, 0.3695], ["Si", 0.8333, 0.6667, 0.3695], ["Si", 0.8333, 0.1667, 0.3695], ["C", 0.1667, 0.6667, 0.3561], ["C", 0.3333, 0.0, 0.3561], ["C", 0.1667, 0.1667, 0.3561], ["C", 0.3333, 0.5, 0.3561], ["C", 0.5, 0.8333, 0.3561], ["C", 0.5, 0.3333, 0.3561], ["C", 0.6667, 0.6667, 0.3561], ["C", 0.8333, 0.0, 0.3561], ["C", 0.6667, 0.1667, 0.3561], ["C", 0.8333, 0.5, 0.3561], ["C", 0.0, 0.8333, 0.3561], ["C", 0.0, 0.3333, 0.3561], ["H", 0.1667, 0.6667, 0.3333], ["H", 0.3333, 0.0, 0.3333], ["H", 0.1667, 0.1667, 0.3333], ["H", 0.3333, 0.5, 0.3333], ["H", 0.5, 0.8333, 0.3333], ["H", 0.5, 0.3333, 0.3333], ["H", 0.6667, 0.6667, 0.3333], ["H", 0.8333, 0.0, 0.3333], ["H", 0.6667, 0.1667, 0.3333], ["H", 0.8333, 0.5, 0.3333], ["H", 0.0, 0.8333, 0.3333], ["H", 0.0, 0.3333, 0.3333], ["Si", 0.0009, 0.5045, 0.9994], ["Si", 0.1708, 0.8309, 0.9979], ["Si", 0.0024, 0.9993, 0.0008], ["Si", 0.1718, 0.3381, 0.002], ["Si", 0.3325, 0.6638, 0.0006], ["Si", 0.3336, 0.1666, 0.0068], ["Si", 0.5098, 0.5015, 0.9987], ["Si", 0.6656, 0.8362, 0.9976], ["Si", 0.5022, 0.9979, 0.0022], ["Si", 0.6648, 0.323, 0.9988], ["Si", 0.8317, 0.6716, 0.9989], ["Si", 0.8446, 0.1702, 0.9982], ["C", 0.1666, 0.6664, 0.0139], ["C", 0.334, 0.9997, 0.0137], ["C", 0.1675, 0.1671, 0.015], ["C", 0.3413, 0.5011, 0.013], ["C", 0.5008, 0.8318, 0.0139], ["C", 0.5025, 0.3324, 0.0131], ["C", 0.6673, 0.671, 0.0129], ["C", 0.8348, 0.9993, 0.0124], ["C", 0.6724, 0.164, 0.0133], ["C", 0.829, 0.4991, 0.0115], ["C", 0.0035, 0.8323, 0.012], ["C", 0.0038, 0.3384, 0.0133], ["Si", 0.1659, 0.6664, 0.0535], ["Si", 0.3327, 0.9991, 0.0544], ["Si", 0.1664, 0.1665, 0.0549], ["Si", 0.3355, 0.501, 0.0534], ["Si", 0.501, 0.8328, 0.0537], ["Si", 0.5008, 0.3338, 0.0541], ["Si", 0.6663, 0.6681, 0.0531], ["Si", 0.8324, 0.9991, 0.053], ["Si", 0.6688, 0.1663, 0.0534], ["Si", 0.8323, 0.4997, 0.0527], ["Si", 0.0002, 0.8321, 0.053], ["Si", 0.0003, 0.3347, 0.0534], ["C", 0.1667, 0.5, 0.067], ["C", 0.3333, 0.8333, 0.067], ["C", 0.1667, 1.0, 0.067], ["C", 0.3333, 0.3333, 0.067], ["C", 0.5, 0.6667, 0.067], ["C", 0.5, 0.1667, 0.067], ["C", 0.6667, 0.5, 0.067], ["C", 0.8333, 0.8333, 0.067], ["C", 0.6667, 1.0, 0.067], ["C", 0.8333, 0.3333, 0.067], ["C", 0.0, 0.6667, 0.067], ["C", 0.0, 0.1667, 0.067], ["Si", 0.1667, 0.5, 0.1074], ["Si", 0.3333, 0.8333, 0.1074], ["Si", 0.1667, 1.0, 0.1074], ["Si", 0.3333, 0.3333, 0.1074], ["Si", 0.5, 0.6667, 0.1074], ["Si", 0.5, 0.1667, 0.1074], ["Si", 0.6667, 0.5, 0.1074], ["Si", 0.8333, 0.8333, 0.1074], ["Si", 0.6667, 1.0, 0.1074], ["Si", 0.8333, 0.3333, 0.1074], ["Si", 0.0, 0.6667, 0.1074], ["Si", 0.0, 0.1667, 0.1074], ["C", 0.1667, 0.6667, 0.1208], ["C", 0.3333, 0.0, 0.1208], ["C", 0.1667, 0.1667, 0.1208], ["C", 0.3333, 0.5, 0.1208], ["C", 0.5, 0.8333, 0.1208], ["C", 0.5, 0.3333, 0.1208], ["C", 0.6667, 0.6667, 0.1208], ["C", 0.8333, 0.0, 0.1208], ["C", 0.6667, 0.1667, 0.1208], ["C", 0.8333, 0.5, 0.1208], ["C", 0.0, 0.8333, 0.1208], ["C", 0.0, 0.3333, 0.1208], ["Si", 0.1667, 0.6667, 0.1611], ["Si", 0.3333, 0.0, 0.1611], ["Si", 0.1667, 0.1667, 0.1611], ["Si", 0.3333, 0.5, 0.1611], ["Si", 0.5, 0.8333, 0.1611], ["Si", 0.5, 0.3333, 0.1611], ["Si", 0.6667, 0.6667, 0.1611], ["Si", 0.8333, 0.0, 0.1611], ["Si", 0.6667, 0.1667, 0.1611], ["Si", 0.8333, 0.5, 0.1611], ["Si", 0.0, 0.8333, 0.1611], ["Si", 0.0, 0.3333, 0.1611], ["C", 1.0, 0.5, 0.1743], ["C", 0.1667, 0.8333, 0.1743], ["C", 0.0, 0.0, 0.1743], ["C", 0.1667, 0.3333, 0.1743], ["C", 0.3333, 0.6667, 0.1743], ["C", 0.3333, 0.1667, 0.1743], ["C", 0.5, 0.5, 0.1743], ["C", 0.6667, 0.8333, 0.1743], ["C", 0.5, 1.0, 0.1743], ["C", 0.6667, 0.3333, 0.1743], ["C", 0.8333, 0.6667, 0.1743], ["C", 0.8333, 0.1667, 0.1743], ["Si", 1.0, 0.5, 0.2147], ["Si", 0.1667, 0.8333, 0.2147], ["Si", 0.0, 0.0, 0.2147], ["Si", 0.1667, 0.3333, 0.2147], ["Si", 0.3333, 0.6667, 0.2147], ["Si", 0.3333, 0.1667, 0.2147], ["Si", 0.5, 0.5, 0.2147], ["Si", 0.6667, 0.8333, 0.2147], ["Si", 0.5, 1.0, 0.2147], ["Si", 0.6667, 0.3333, 0.2147], ["Si", 0.8333, 0.6667, 0.2147], ["Si", 0.8333, 0.1667, 0.2147], ["C", 0.1667, 0.6667, 0.2282], ["C", 0.3333, 0.0, 0.2282], ["C", 0.1667, 0.1667, 0.2282], ["C", 0.3333, 0.5, 0.2282], ["C", 0.5, 0.8333, 0.2282], ["C", 0.5, 0.3333, 0.2282], ["C", 0.6667, 0.6667, 0.2282], ["C", 0.8333, 0.0, 0.2282], ["C", 0.6667, 0.1667, 0.2282], ["C", 0.8333, 0.5, 0.2282], ["C", 0.0, 0.8333, 0.2282], ["C", 0.0, 0.3333, 0.2282], ["H", 0.1667, 0.6667, 0.251], ["H", 0.3333, 0.0, 0.251], ["H", 0.1667, 0.1667, 0.251], ["H", 0.3333, 0.5, 0.251], ["H", 0.5, 0.8333, 0.251], ["H", 0.5, 0.3333, 0.251], ["H", 0.6667, 0.6667, 0.251], ["H", 0.8333, 0.0, 0.251], ["H", 0.6667, 0.1667, 0.251], ["H", 0.8333, 0.5, 0.251], ["H", 0.0, 0.8333, 0.251], ["H", 0.0, 0.3333, 0.251], ["O", 0.1931, 0.8506, 0.619], ["Si", 0.5999, 0.6877, 0.6409], ["O", 0.1958, 0.0607, 0.8966], ["O", 0.8675, 0.1537, 0.8907], ["O", 0.8291, 0.1469, 0.7251], ["O", 0.5847, 0.6724, 0.8041], ["O", 0.6398, 0.1006, 0.8144], ["O", 0.6155, 0.2814, 0.6181], ["O", 0.4096, 0.0619, 0.6565], ["O", 0.4612, 0.8222, 0.9222], ["O", 0.5763, 0.9089, 0.7145], ["O", 0.6173, 0.5861, 0.9137], ["O", 0.4435, 0.8587, 0.7654], ["Si", 0.1286, 0.1762, 0.9505], ["O", 0.1854, 0.2437, 0.8609], ["Si", 0.8112, 0.9952, 0.8787], ["O", 0.9492, 0.9831, 0.8663], ["O", 0.6761, 0.8223, 0.6185], ["Si", 0.1911, 0.2712, 0.7593], ["O", 0.169, 0.2219, 0.6617], ["O", 0.8891, 0.3422, 0.9226], ["Si", 0.9389, 0.502, 0.9328], ["O", 0.7579, 0.3834, 0.8191], ["O", 0.5219, 0.0027, 0.6171], ["Si", 0.1584, 0.0954, 0.6411], ["Si", 0.2854, 0.8252, 0.7771], ["Si", 0.7991, 0.6184, 0.6784], ["O", 0.4877, 0.3844, 0.8208], ["O", 0.7092, 0.6877, 0.6642], ["O", 0.8173, 0.6918, 0.9644], ["O", 0.7872, 0.7223, 0.7638], ["Si", 0.7572, 0.3901, 0.8538], ["Si", 0.2657, 0.8869, 0.8433], ["O", 0.2271, 0.5067, 0.6651], ["Al", 0.4684, 0.534, 0.826], ["O", 0.6839, 0.1766, 0.6612], ["O", 0.2844, 0.4816, 0.827], ["Si", 0.7508, 0.9917, 0.7085], ["O", 0.2595, 0.9451, 0.7619], ["Si", 0.2568, 0.9097, 0.6511], ["O", 0.2818, 0.1804, 0.9454], ["Si", 0.6153, 0.6416, 0.7719], ["O", 0.8737, 0.1831, 0.9644], ["Si", 0.0858, 0.5808, 0.8773], ["O", 0.6817, 0.9691, 0.8567], ["O", 0.8099, 0.8888, 0.7195], ["Si", 0.9166, 0.2633, 0.7501], ["Si", 0.5487, 0.4705, 0.8873], ["O", 0.5395, 0.2319, 0.7828], ["Si", 0.8195, 0.1551, 0.6542], ["O", 0.544, 0.4679, 0.7671], ["Si", 0.8835, 0.1899, 0.9258], ["O", 0.3281, 0.6658, 0.9668], ["O", 0.6586, 0.8424, 0.9621], ["Si", 0.5575, 0.138, 0.6386], ["O", 0.3106, 0.6677, 0.724], ["O", 0.3169, 0.6663, 0.6185], ["O", 0.1861, 0.9864, 0.8452], ["O", 0.2891, 0.2477, 0.7831], ["Al", 0.3423, 0.8152, 0.9489], ["O", 0.9999, 0.5228, 0.965], ["O", 0.6938, 0.068, 0.9297], ["O", 0.0171, 0.021, 0.6198], ["Si", 0.8908, 0.5674, 0.6389], ["Si", 0.325, 0.6694, 0.6529], ["O", 0.8025, 0.2692, 0.772], ["Si", 0.1891, 0.5467, 0.746], ["O", 0.9253, 0.4848, 0.8638], ["O", 0.5495, 0.4958, 0.9648], ["O", 0.7919, 0.0203, 0.6745], ["O", 0.4389, 0.3149, 0.9003], ["O", 0.0208, 0.2156, 0.7672], ["Si", 0.687, 0.2477, 0.7964], ["O", 0.6737, 0.4705, 0.8678], ["O", 0.0672, 0.6119, 0.9112], ["Si", 0.4644, 0.3295, 0.7885], ["O", 0.6736, 0.2217, 0.8645], ["Si", 0.1326, 0.3469, 0.6522], ["O", 0.2988, 0.163, 0.6191], ["O", 0.1769, 0.6514, 0.7701], ["O", 0.1765, 0.738, 0.8622], ["O", 0.7858, 0.626, 0.7121], ["Si", 0.4707, 0.7859, 0.7372], ["Al", 0.5813, 0.1342, 0.9434], ["O", 0.6416, 0.286, 0.965], ["O", 0.4409, 0.089, 0.9202], ["O", 0.156, 0.3503, 0.6181], ["O", 0.4326, 0.9768, 0.8548], ["Si", 0.8506, 0.7723, 0.7319], ["O", 0.7529, 0.4668, 0.6606], ["Si", 0.6057, 0.0648, 0.848], ["O", 0.7904, 0.5083, 0.9298], ["O", 0.8264, 0.1456, 0.6196], ["O", 0.0274, 0.0234, 0.9668], ["O", 0.189, 0.1657, 0.734], ["O", 0.259, 0.4448, 0.7545], ["Si", 0.127, 0.0694, 0.8661], ["O", 0.1798, 0.3252, 0.968], ["O", 0.9759, 0.5046, 0.6203], ["O", 0.1527, 0.9715, 0.662], ["Si", 0.6284, 0.887, 0.9298], ["O", 0.1999, 0.8357, 0.9639], ["O", 0.8343, 0.6467, 0.6168], ["Si", 0.2502, 0.4177, 0.8585], ["O", 0.273, 0.8426, 0.811], ["O", 0.4871, 0.9845, 0.9674], ["Al", 0.1679, 0.9989, 0.7409], ["O", 0.9664, 0.6881, 0.6646], ["O", 0.4413, 0.508, 0.8671], ["Si", 0.3415, 0.1583, 0.9147], ["O", 0.4897, 0.7149, 0.6602], ["O", 0.1689, 0.4851, 0.8767], ["O", 0.0364, 0.1833, 0.9249], ["O", 0.0237, 0.4257, 0.7365], ["O", 0.5164, 0.5399, 0.6206], ["O", 0.2752, 0.7807, 0.6651], ["O", 0.9704, 0.2959, 0.6627], ["Si", 0.6918, 0.5708, 0.943], ["O", 0.734, 0.8792, 0.9056], ["O", 0.5473, 0.6976, 0.7477], ["O", 0.0215, 0.8467, 0.73]]}, "definitions": "The barrier for holes is the channel's valence edge less the insulator's, and that for electrons is the insulator's conduction edge less the channel's. By our own rule, the glass's valence edge passes over one filled level for every 20 anions, which in oxides usually puts it 0.2 to 0.7 eV under the highest, and with nitrogen can put it further. Its conduction edge passes over up to as many empty levels that are spread over fewer than ten atoms.", "run_times": ["r²SCAN and HSE06 on the channel's crystal (8 atoms): 8 s on 16 vCPUs (Intel Xeon).", "melt, quench and vibrations of the glass with PET-MAD, 6 runs (118 atoms): 2,426 to 2,746 s each on 4 vCPUs (AMD EPYC).", "r²SCAN relaxation of the glass in the DFT code, 6 runs (118 atoms): 82 to 181 s each on 16 vCPUs (AMD EPYC, Intel Xeon).", "levels of the glass in the DFT code, once with HSE06 and twice with dielectric-dependent PBE0, 6 runs (118 atoms): 219 to 574 s each on 16 vCPUs (AMD EPYC, Intel Xeon).", "melt and quench of the insulator on the channel with PET-MAD, 10 runs (289 atoms): 1,073 to 1,762 s each on 16 vCPUs (AMD EPYC).", "r²SCAN relaxation of the stack in the DFT code, 10 runs (385 atoms): 147 to 280 s each on 16 vCPUs (AMD EPYC)."]}